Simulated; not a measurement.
{"material": "amorphous SiO₂/largely crystalline HfO₂ with an oxide layer of 50% Ho and 50% Tl", "family": "dipole layers between amorphous silica and largely crystalline hafnia", "design": {"dopant": "Ho", "codopant": "Tl", "share": 50}, "added_cations_1e14_per_cm2": {"Ho": 3.63, "Tl": 3.63}, "method": "Learned potentials made this structure. NEP89 quenched the two films, and PET-MAD relaxed them, and then, with every mass set to 25 u, melted the middle of the stack at 5000 K, held it at 3200 K for 4.5 ps, cooled it to 1400 K in 9 ps and then to 100 K, and relaxed it. r²SCAN in our DFT code at 500 eV (PAW, Γ point, dipole correction) then relaxed it for up to 12 steps, towards 0.12 eV/Å. Atoms tagged 0 stayed where the potentials put them, and those tagged 2 moved as one body. The undoped stacks' and crystalline oxides' values were calculated beforehand in our DFT code, with the same PAW files. A threshold shift is the vacuum step of a blank, which is the same stack with a layer of HfO₂, less this stack's. The learned potential is poor for open 4f shells, so it melted Y in place of Ho, and only the DFT relaxation tells the two apart. There Ho is trivalent, with its 4f electrons held in the core, so their levels are left out of the gap.", "check_against_measurements": "This method missed its check: for six elements, differences between mean shifts were 0.32 V off, where 0.25 was allowed and predicting no change gives 0.44. That supports a large change's direction, and not its size. The other quantities are unchecked. No measured shift was compared for Ho. No measured shift was compared for Tl.", "limits": "There is no silicon channel, gate metal or fixed charge, and the layer was put at the interface by hand. The potentials have no explicit long-range electrostatics. PET-MAD's energies favour large dipoles more than r²SCAN's do, so it probably exaggerates differences between layers. The slab's free faces can set its gap. The melt's height is fixed by an assumed volume for each oxide, which the added thickness mostly repeats.", "note": "This is one small glass. Its step scatters from glass to glass by 0.6 to 1.2 V, depending on the layer, so only the mean of many is a prediction. A state's shares are as our DFT code divides it among the atoms, and another division would give other shares.", "caution": "Some of these results are doubtful; see the notes after them.", "zero_of_the_shifts": "The blank only adds HfO₂ to HfO₂, which should shift nothing, yet its vacuum step lies 0.26 ± 0.05 V from that of the stack with no layer, for an unknown cause. So the zero of these shifts is unsure by about that much, and those from the blank were mostly more negative than the measured ones.", "threshold_shift_of_all_cells_V": {"mean": -0.807, "standard_error": 0.076, "cells": 126, "mean_from_the_stack_with_no_layer": -0.536}, "r2SCAN": {"vacuum_step_hafnia_less_silica_eV": -1.109, "slab_gap_eV": 3.797, "highest_filled_state_shares": {"O": 0.94, "Si": 0.03, "Hf": 0.01, "Ho": 0.01, "Tl": 0.02}, "lowest_empty_state_shares": {"O": 0.34, "Si": 0.01, "Hf": 0.05, "Ho": 0.02, "Tl": 0.58}, "threshold_shift_V": 0.313, "largest_force_left_eV_per_angstrom": 0.093, "dopants": {"Ho": {"effective_coordination_number": 4.93, "oxygen_bond_angstrom": 2.211, "share_of_its_oxygens_on_Si": 0.33, "share_of_its_oxygens_on_Hf": 0.72}, "Tl": {"effective_coordination_number": 3.47, "oxygen_bond_angstrom": 2.697, "share_of_its_oxygens_on_Si": 0.67, "share_of_its_oxygens_on_Hf": 0.42}}, "Si_O_Si_bridges": 44, "oxygens_on_one_Si": 8, "O_O_bonds": 0}, "structure_from_the_learned_potentials": {"cell_angstrom": [10.5, 10.5, 29.0], "elements": "O Si O O Si O O O Si O O O Si Si O O Si O O Si Si Si O O O O O O O Si Si O O Si O Si Si O Si O O O O O O O Si O O Si O Si O Si O Si O O O Si O O O Si O O Si Si O O O O O O Hf O O Hf O Hf O Hf O O Hf O O O O O O Hf O O Hf Hf O O Hf O Hf O O O O O O Hf Hf Hf O Hf O Hf Hf O Hf O O O O Hf O O O Hf Hf O O Hf O O O Hf O O Hf O O O Hf O O O O Ho O O O Ho O O Ho Ho Tl Tl Tl O O Tl", "tags": "1110100111100111100000000110110111001101000010001111101001101001000010112221222212112121221121211111221121111122211211221122122112221211122212211111111111111111", "positions_angstrom": [[0.164, 8.064, 12.401], [9.52, 9.226, 12.121], [5.976, 6.18, 9.011], [5.727, 4.44, 7.26], [4.271, 7.069, 11.75], [9.86, 3.636, 5.86], [4.069, 10.345, 7.599], [7.26, 7.996, 10.302], [2.0, 1.487, 10.914], [7.099, 4.047, 9.764], [8.035, 8.617, 12.628], [3.89, 1.062, 5.256], [5.192, 7.603, 6.044], [6.013, 1.916, 15.158], [0.87, 4.658, 9.626], [3.252, 5.692, 8.964], [1.666, 5.965, 9.118], [2.062, 2.992, 5.609], [9.553, 6.292, 6.018], [6.739, 4.906, 8.418], [4.602, 10.347, 6.054], [10.162, 10.208, 6.486], [0.714, 2.523, 7.796], [4.682, 3.587, 5.172], [3.867, 2.398, 7.515], [4.854, 1.9, 11.981], [2.402, 0.625, 12.18], [0.279, 1.008, 5.689], [8.908, 2.291, 9.026], [8.446, 8.629, 9.34], [3.622, 2.554, 5.895], [1.375, 7.152, 10.197], [6.161, 10.21, 11.4], [6.717, 8.717, 11.668], [6.201, 0.14, 6.221], [4.479, 6.776, 8.888], [1.272, 7.048, 11.816], [0.534, 1.268, 10.215], [4.22, 1.172, 8.541], [3.04, 1.284, 9.671], [7.399, 4.626, 5.284], [4.439, 8.884, 5.346], [8.222, 4.952, 7.731], [5.248, 6.187, 5.25], [5.597, 1.32, 9.395], [1.017, 6.368, 7.726], [5.783, 4.693, 5.668], [9.318, 7.638, 8.354], [0.821, 5.48, 12.122], [0.553, 4.192, 11.138], [2.774, 7.355, 12.399], [5.965, 1.297, 11.014], [9.736, 0.016, 13.011], [8.778, 4.847, 6.185], [6.445, 0.825, 14.056], [7.301, 9.563, 6.724], [8.658, 9.953, 5.945], [1.686, 3.062, 11.479], [4.693, 5.553, 11.948], [10.303, 7.266, 7.11], [7.433, 2.013, 11.234], [10.142, 0.188, 8.04], [4.367, 7.405, 7.415], [8.261, 3.031, 10.293], [7.586, 9.566, 8.326], [0.325, 8.695, 6.456], [10.347, 1.604, 8.808], [0.586, 2.57, 6.181], [9.473, 3.728, 11.174], [6.732, 8.081, 6.321], [9.376, 9.359, 10.475], [4.274, 7.683, 10.213], [8.8, 9.424, 21.813], [5.301, 6.701, 22.013], [1.802, 8.175, 23.398], [6.811, 8.291, 18.886], [3.543, 1.779, 23.822], [0.048, 0.338, 22.292], [5.294, 4.171, 21.816], [0.048, 5.587, 22.299], [8.923, 2.541, 17.975], [5.303, 8.174, 23.403], [3.395, 0.228, 20.187], [7.109, 2.794, 20.04], [7.049, 0.337, 22.3], [4.421, 1.665, 15.468], [7.047, 1.776, 23.827], [7.113, 0.118, 20.196], [0.051, 9.47, 23.766], [1.799, 6.7, 22.01], [0.245, 7.48, 16.404], [8.963, 3.793, 19.748], [1.797, 1.451, 22.006], [9.082, 7.475, 18.836], [8.795, 2.923, 23.403], [1.965, 9.36, 19.766], [1.31, 7.611, 19.019], [7.266, 5.913, 16.355], [0.001, 1.131, 18.101], [6.254, 3.442, 17.842], [1.795, 2.922, 23.4], [7.054, 9.47, 23.776], [1.529, 2.443, 17.923], [8.606, 0.02, 18.144], [3.55, 7.031, 23.822], [1.817, 5.169, 18.074], [1.979, 10.249, 17.888], [5.373, 4.108, 19.599], [7.095, 1.489, 18.451], [3.266, 6.606, 18.575], [0.047, 1.776, 23.823], [3.549, 5.587, 22.297], [8.8, 6.701, 22.012], [1.697, 8.996, 16.275], [1.806, 3.761, 19.587], [8.798, 1.454, 22.01], [0.089, 6.338, 18.097], [0.057, 5.218, 20.077], [3.553, 9.473, 23.774], [0.052, 7.028, 23.827], [0.074, 2.605, 19.954], [8.591, 9.263, 19.639], [5.306, 9.421, 21.817], [5.299, 1.45, 22.013], [7.135, 5.394, 20.099], [8.802, 8.174, 23.4], [7.048, 5.586, 22.301], [8.904, 5.018, 18.006], [5.361, 0.573, 18.092], [3.548, 0.337, 22.296], [7.038, 4.219, 23.777], [1.805, 9.422, 21.813], [5.185, 5.872, 18.324], [5.295, 2.925, 23.402], [3.624, 8.115, 19.788], [0.042, 10.271, 19.889], [7.239, 6.425, 18.354], [8.789, 4.173, 21.819], [7.052, 7.027, 23.828], [1.795, 4.172, 21.816], [7.839, 3.825, 16.4], [0.04, 4.219, 23.773], [3.544, 4.222, 23.774], [9.141, 3.179, 15.113], [7.206, 1.644, 16.298], [3.492, 1.51, 17.545], [6.299, 3.525, 14.926], [3.472, 5.254, 20.198], [2.752, 9.736, 14.875], [5.216, 9.552, 19.624], [3.107, 7.699, 16.89], [5.442, 8.028, 12.462], [4.082, 0.291, 13.498], [8.985, 1.076, 14.755], [4.917, 6.045, 15.443], [3.513, 3.809, 13.191], [7.016, 4.923, 12.748], [10.496, 0.291, 16.241], [3.744, 2.956, 19.215], [8.518, 8.164, 15.519]]}, "structure_after_r2SCAN": {"cell_angstrom": [10.5, 10.5, 29.0], "elements": "O Si O O Si O O O Si O O O Si Si O O Si O O Si Si Si O O O O O O O Si Si O O Si O Si Si O Si O O O O O O O Si O O Si O Si O Si O Si O O O Si O O O Si O O Si Si O O O O O O Hf O O Hf O Hf O Hf O O Hf O O O O O O Hf O O Hf Hf O O Hf O Hf O O O O O O Hf Hf Hf O Hf O Hf Hf O Hf O O O O Hf O O O Hf Hf O O Hf O O O Hf O O Hf O O O Hf O O O O Ho O O O Ho O O Ho Ho Tl Tl Tl O O Tl", "tags": "1110100111100111100000000110110111001101000010001111101001101001000010112221222212112121221121211111221121111122211211221122122112221211122212211111111111111111", "positions_angstrom": [[0.111, 7.975, 12.383], [9.549, 9.197, 12.047], [5.976, 6.179, 9.014], [5.727, 4.44, 7.26], [4.264, 7.126, 11.73], [9.86, 3.636, 5.86], [4.069, 10.345, 7.599], [7.254, 7.992, 10.297], [2.018, 1.454, 10.908], [7.124, 4.064, 9.771], [8.032, 8.708, 12.581], [3.89, 1.062, 5.256], [5.192, 7.603, 6.044], [6.21, 1.784, 14.837], [0.916, 4.619, 9.634], [3.259, 5.689, 8.968], [1.668, 5.946, 9.115], [2.062, 2.992, 5.609], [9.553, 6.292, 6.018], [6.739, 4.906, 8.418], [4.602, 10.347, 6.054], [10.162, 10.208, 6.486], [0.714, 2.523, 7.796], [4.682, 3.587, 5.172], [3.867, 2.398, 7.515], [4.873, 1.936, 11.914], [2.477, 0.546, 12.117], [0.279, 1.008, 5.689], [8.91, 2.297, 9.0], [8.437, 8.613, 9.323], [3.622, 2.554, 5.895], [1.359, 7.126, 10.192], [6.111, 10.227, 11.255], [6.711, 8.778, 11.626], [6.201, 0.14, 6.221], [4.479, 6.776, 8.888], [1.268, 7.007, 11.805], [0.543, 1.271, 10.208], [4.22, 1.172, 8.541], [3.042, 1.267, 9.652], [7.399, 4.626, 5.284], [4.439, 8.884, 5.346], [8.222, 4.952, 7.731], [5.248, 6.187, 5.25], [5.617, 1.389, 9.337], [1.017, 6.368, 7.726], [5.783, 4.693, 5.668], [9.318, 7.638, 8.354], [0.862, 5.438, 12.131], [0.598, 4.15, 11.147], [2.762, 7.364, 12.377], [5.987, 1.34, 10.95], [9.897, 0.003, 12.846], [8.778, 4.847, 6.185], [6.546, 0.649, 13.762], [7.301, 9.563, 6.724], [8.658, 9.953, 5.945], [1.718, 3.015, 11.506], [4.742, 5.632, 11.929], [10.303, 7.266, 7.11], [7.468, 1.998, 11.195], [10.142, 0.188, 8.04], [4.367, 7.405, 7.415], [8.288, 3.036, 10.279], [7.586, 9.566, 8.326], [0.325, 8.695, 6.456], [10.347, 1.604, 8.808], [0.586, 2.57, 6.181], [9.51, 3.709, 11.158], [6.732, 8.081, 6.321], [9.406, 9.326, 10.418], [4.265, 7.718, 10.188], [9.04, 9.194, 21.485], [5.541, 6.471, 21.684], [2.042, 7.945, 23.07], [7.05, 8.114, 18.557], [3.783, 1.55, 23.493], [0.288, 0.109, 21.963], [5.534, 3.942, 21.487], [0.288, 5.358, 21.97], [9.16, 2.346, 17.662], [5.543, 7.945, 23.074], [3.645, 0.024, 19.863], [7.338, 2.583, 19.711], [7.289, 0.107, 21.971], [4.617, 1.57, 15.197], [7.287, 1.547, 23.499], [7.346, -0.086, 19.865], [0.291, 9.24, 23.437], [2.039, 6.471, 21.682], [0.494, 7.285, 16.082], [9.192, 3.602, 19.422], [2.038, 1.221, 21.678], [9.328, 7.296, 18.505], [9.035, 2.694, 23.074], [2.216, 9.151, 19.454], [1.562, 7.428, 18.659], [7.518, 5.804, 16.048], [0.243, 0.962, 17.85], [6.512, 3.274, 17.52], [2.035, 2.693, 23.071], [7.294, 9.241, 23.447], [1.777, 2.247, 17.62], [8.845, -0.178, 17.814], [3.791, 6.801, 23.493], [2.056, 4.974, 17.753], [2.263, 10.062, 17.602], [5.617, 3.905, 19.268], [7.332, 1.29, 18.113], [3.51, 6.399, 18.281], [0.288, 1.546, 23.495], [3.789, 5.358, 21.968], [9.04, 6.472, 21.683], [1.948, 8.801, 16.023], [2.055, 3.561, 19.259], [9.038, 1.224, 21.681], [0.33, 6.142, 17.763], [0.296, 5.019, 19.747], [3.793, 9.243, 23.445], [0.292, 6.799, 23.498], [0.308, 2.408, 19.637], [8.827, 9.074, 19.317], [5.546, 9.192, 21.488], [5.539, 1.22, 21.685], [7.39, 5.185, 19.778], [9.042, 7.945, 23.071], [7.288, 5.356, 21.972], [9.141, 4.835, 17.685], [5.599, 0.373, 17.772], [3.788, 0.107, 21.968], [7.279, 3.989, 23.448], [2.045, 9.192, 21.484], [5.428, 5.684, 18.019], [5.535, 2.695, 23.073], [3.876, 7.917, 19.474], [0.279, 10.071, 19.584], [7.475, 6.25, 18.048], [9.03, 3.944, 21.49], [7.293, 6.797, 23.499], [2.035, 3.942, 21.488], [8.045, 3.712, 16.082], [0.281, 3.989, 23.444], [3.784, 3.992, 23.445], [9.401, 3.076, 14.86], [7.425, 1.491, 15.958], [3.725, 1.296, 17.234], [6.524, 3.385, 14.6], [3.703, 5.036, 19.871], [3.012, 9.594, 14.684], [5.46, 9.364, 19.305], [3.389, 7.491, 16.581], [5.397, 8.152, 12.436], [4.26, 0.155, 13.277], [9.27, 0.988, 14.61], [5.11, 6.201, 15.141], [3.602, 3.774, 13.215], [7.109, 5.085, 12.611], [10.76, 0.125, 15.985], [3.996, 2.753, 18.87], [8.76, 8.105, 15.378]]}, "notes_on_the_results": {"known_limit": "Where our DFT code holds a lanthanide's 4f shell in the core, it uses pslibrary's PAW files with an added f projector. That projector was set by agreement with VASP, so a repeat in VASP isn't wholly independent. "}, "run_times": ["melt and quench of 2 cells with the learned potential PET-MAD, 64 runs (160 atoms): 2,707 to 10,926 s each on 4 vCPUs (AMD EPYC, Intel Xeon).", "r²SCAN relaxation in our DFT code, 126 runs (160 atoms): 123 to 1,698 s each on 16 vCPUs (AMD EPYC, Intel Xeon).", "HSE06 single point in our DFT code, 4 runs (160 atoms): 469 to 783 s each on 16 vCPUs (AMD EPYC, Intel Xeon)."]}